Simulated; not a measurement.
{"material": "amorphous Zr₉₃La₇ oxide", "nominal_atomic_percent": {"La": 2.36, "O": 66.27, "Zr": 31.37}, "how_its_cells_were_made": "The learned potential PET-MAD-S 1.6 cooled 6 melts of about 100 atoms (starting temperature 3600 to 4200 K) at 79 to 92 K/ps, with its pressure corrected to DFT's, to 45% of their starting temperature, and then to 300 K in a few ps. VASP, in r²SCAN+rVV10 without spin, then relaxed each glass's atoms and volume at 0 K. Springs kept the hot anions from pairing. So fast a quench leaves more disorder than a real glass has, and the composition may really crystallise or unmix.", "cell": "Number 2 of 6. One cell's values scatter about the glass's.", "atoms_in_the_cell": {"La": 2, "O": 65, "Zr": 31}, "structure": {"method": "A learned potential's quench, last relaxed in r²SCAN+rVV10 by our DFT code.", "cubic_cell_side_angstrom": 10.727, "positions_angstrom": {"La": [[4.35, 7.11, 8.94], [1.42, 9.13, 7.45]], "O": [[4.08, 5.03, 4.59], [6.64, 3.0, 3.69], [8.87, 5.53, 1.35], [5.71, 5.26, 10.6], [1.4, 6.95, 8.27], [1.44, 0.42, 8.84], [3.43, 9.17, 8.58], [10.54, 2.51, 1.22], [7.99, 0.91, 8.42], [5.0, 10.67, 0.2], [9.98, 8.2, 2.3], [1.73, 9.76, 3.29], [5.05, 2.67, 5.84], [5.6, 1.99, 9.5], [2.2, 10.68, 5.67], [0.83, 5.13, 6.51], [3.66, 7.62, 0.56], [0.13, 6.89, 4.76], [1.27, 2.1, 4.35], [4.6, 7.84, 3.02], [7.83, 8.55, 7.13], [4.03, 1.13, 7.51], [1.95, 2.97, 6.78], [7.56, 8.77, 4.53], [8.54, 6.45, 3.94], [9.89, 3.88, 3.55], [0.86, 7.35, 0.13], [9.43, 6.65, 7.27], [1.85, 1.5, 1.95], [10.36, 9.45, 5.74], [6.07, 6.05, 7.77], [3.2, 4.28, 1.78], [2.48, 8.03, 5.52], [7.01, 0.71, 5.72], [6.73, 5.51, 5.42], [7.92, 10.39, 0.14], [8.93, 4.13, 5.94], [8.71, 7.74, 10.05], [10.31, 1.54, 6.17], [4.06, 2.05, 3.58], [4.71, 10.62, 5.2], [8.47, 5.27, 9.46], [3.33, 5.8, 6.93], [10.52, 10.3, 0.83], [6.8, 3.54, 7.49], [2.45, 10.27, 0.49], [5.98, 10.15, 8.09], [10.33, 2.21, 9.49], [9.58, 0.18, 3.31], [6.33, 5.39, 2.75], [0.6, 4.94, 1.38], [4.11, 3.84, 8.23], [4.55, 10.31, 2.69], [5.22, 2.56, 1.28], [6.17, 8.1, 10.18], [7.04, 0.48, 2.35], [9.86, 9.68, 8.54], [3.0, 2.03, 10.42], [1.4, 4.66, 4.03], [7.96, 2.93, 0.32], [0.29, 4.78, 9.36], [7.02, 8.04, 1.91], [1.7, 7.08, 2.63], [5.19, 8.02, 5.47], [2.97, 5.2, 9.93]], "Zr": [[0.14, 3.5, 5.52], [4.86, 4.02, 3.01], [8.01, 4.44, 4.09], [3.54, 9.2, 4.32], [9.94, 0.91, 8.05], [3.69, 0.26, 9.26], [0.39, 0.18, 4.52], [0.92, 1.1, 0.06], [1.14, 3.28, 2.55], [4.49, 3.67, 10.22], [7.82, 9.38, 9.04], [6.13, 1.66, 7.49], [10.36, 6.71, 9.2], [3.16, 1.72, 5.73], [9.22, 7.83, 5.57], [7.88, 5.23, 7.49], [2.11, 6.12, 5.22], [6.83, 1.39, 0.35], [3.72, 1.07, 1.61], [2.35, 6.06, 0.97], [6.34, 7.17, 3.9], [9.68, 3.92, 0.08], [6.0, 1.09, 3.99], [5.17, 8.8, 1.22], [5.05, 4.67, 6.5], [6.34, 9.48, 6.18], [1.17, 8.92, 1.47], [10.4, 6.27, 2.84], [8.69, 9.78, 1.97], [7.36, 6.42, 0.29], [2.04, 4.65, 8.11]]}}, "density": {"method": "The volume that VASP's r²SCAN+rVV10 gave after the learned potential's quench.", "known_error": "It was 4% from the measured density (root mean square) in 45 oxide glasses and dense films.", "g_per_cm3": 5.58}, "thermal_conductivity": {"method": "Calculated by the harmonic theory of Allen and Feldman, in r²SCAN+rVV10 without spin, by our plane-wave PAW DFT code. That relaxed the cell's atoms again at its volume, to 0.003 eV/Å, and found its force constants by perturbation theory, at 500 eV and Γ. They were interpolated to 4×4×4 wavevectors, with the long-ranged forces of the Born charges. A mode's diffusivity sums its couplings to the others by the heat flux, and we gave that sum's delta function a Gaussian's standard deviation of 1.1 meV, which is four spacings of the lower half of the modes. The modes have Bose–Einstein statistics, and the structure is frozen at every temperature. Anharmonicity, the long free paths of sound waves, any electrons' heat and a film's interfaces are left out.", "known_error": "It usually reads low, and it failed its check on films. For about 55 bulk oxide glasses at room temperature, it gave a median 0.8 of the measured value, and 0.65 to 1.1 for eight in ten. About a quarter of those were measured as diffusivities, which we multiplied by our own heat capacities. For 19 oxide and nitride films the median was 0.8 too, but that range was 0.5 to 1.6, and it predicted the changes between one laboratory's films no better than assuming none. In–Zn and In–Ga–Zn oxides read 0.45 to 0.75, and no oxide of Hf or Zr could be checked. Other temperatures are nearly unchecked, and the cold values can be much lower still, as Si₃N₄'s was at 100 K.", "at_300_k_w_per_m_k": 1.05, "along_x_y_and_z_at_300_k_w_per_m_k": [1.09, 1.05, 1.01], "by_temperature_w_per_m_k": {"100 K": 0.504, "150 K": 0.72, "200 K": 0.872, "250 K": 0.978, "300 K": 1.05, "400 K": 1.14, "500 K": 1.19, "600 K": 1.22}}, "dielectric_response": {"method": "Perturbation theory in r²SCAN+rVV10 by our DFT code, on a shifted 2×2×2 mesh, with the ions' part from the harmonic modes at Γ. One soft mode can dominate that part in a cell.", "known_error": "These weren't themselves checked against measurements. In 356 oxide cells both constants were a median 2% above those of a method in VASP, whose static constant erred by about 25% against measured oxides. That one was 1.6 to 1.8 times too high for five of nine films with much La or Zr, and only 0.4 to 0.6 of the four highest measured constants, those of Nb₂O₅, SrTa₂O₆, LaLuO₃ and a bismuth borate.", "electronic_dielectric_constant": 4.73, "static_dielectric_constant": 23.6, "mean_born_charges_e": {"La": 4.39, "O": -2.61, "Zr": 5.18}}, "run_times": ["r²SCAN+rVV10 relaxation, perturbation theory with a field and Allen–Feldman sums in our DFT code (98 atoms): 603 s on 16 vCPUs (AMD EPYC)."]}